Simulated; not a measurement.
{"formula": "Ca5Ga2Sb6", "space_group": "Pbam", "property": "refractive index and optical absorption", "method": {"name": "r²SCAN with spin–orbit coupling, by independent particles, with the shift that would give HSE06's gap without the coupling, and without excitons, local fields or phonons", "program": "dft"}, "notes": ["Optical spectrum by independent particles, in the DFT code with r²SCAN and spin–orbit coupling, on the structure that r²SCAN+rVV10 relaxed, without excitons, local fields or phonons. Each transition is smeared by 0.1 eV, which limits how well an onset is placed.", "The remaining notes are on the crystal's structure and ground state.", "The ground state's band edges weren't searched for again with spin–orbit coupling, so its gap with that may be too wide. The ground state's two gaps alone don't show whether spin–orbit coupling has inverted the bands."], "caution": "Some of these results are doubtful; see the notes after them.", "structure": {"cell": {"a": 12.056, "b": 13.959, "c": 4.439}, "sites": [["Ca", "2a", 0, 0, 0], ["Ca", "4g", 0.0914, 0.2475, 0], ["Ca", "4g", 0.1726, 0.516, 0], ["Ga", "4h", 0.1704, 0.7113, 0.5], ["Sb", "4g", 0.1624, 0.8219, 0], ["Sb", "4h", 0.0242, 0.4002, 0.5], ["Sb", "4h", 0.1553, 0.0922, 0.5]], "relaxed_in": "r²SCAN+rVV10", "starting_structure": "a calculated one from the Materials Project"}, "values": {"refractive_index_at_589_nm": null, "onset_of_direct_absorption_at_1_per_μm_eV": null}, "ground_state": {"method": "r²SCAN+rVV10", "program": "dft", "energy_above_hull_meV_per_atom": 0, "magnetic_order": "none"}, "notes_on_the_results": {"notes": ["Since the unshifted direct gap with the coupling is so narrow, none of the figures in these notes is given as a value.", "Every transition is moved up by 0.24 eV, which without the coupling would make the least direct gap 0.38 eV, as in HSE06. The coupling narrows r²SCAN's least direct gap by 0.05 eV, to 0.09 eV, which the shift makes 0.33 eV. It narrows r²SCAN's band gap by 0.04 eV, and the same change turns the 0.37 eV in HSE06 into 0.32 eV.", "Averaged over polarisations, absorption reaches 1 per μm (10⁴ cm⁻¹) at 0.37 eV, which is 0.05 eV above the band gap of 0.32 eV, and 10 per μm at 1.60 eV. At 589 nm (2.10 eV) it is 20 per μm.", "Some polarisation reaches 1 per μm at 0.35 eV, and at 0.87 eV all of them do, a spread of 0.52 eV. By axis, it is first reached at 0.87 eV along a, 0.35 eV along b and 0.37 eV along c. In between, the strongest absorption falls back to 0.91 per μm, at 0.60 eV.", "Up to 7 eV, the mean ε₂ has peaks of 1.6 at 0.4 eV and 18 at 3.4 eV.", "With the ions held, the mean permittivity is 14.13 in the static limit, for a long-wave index of 3.76 and a birefringence of 0.521. At 589 nm the mean refractive index is 4.19 (4.20 along a, 4.23 along b and 4.15 along c), with a birefringence of 0.085. That photon's energy lies above the direct gap, so the index there is the real part of a complex one, and can change fast with the wavelength. The mean index rises by 0.0272 from 656 to 486 nm, for an Abbe number of 117.6, which doesn't count, since the crystal absorbs at or near those wavelengths.", "Sunlight (AM1.5G) offers 68.5 mA/cm² above the band gap of 0.32 eV, of which a film 500 nm thick on a mirror, with no reflection at its front, absorbs 61.5. With only the radiative loss of a perfect absorber with that gap, the film's efficiency would be 5.4%.", "Without the coupling, by the same functional and shift, absorption would reach 1 per μm at 0.85 eV, which is 0.48 eV above its band gap of 0.37 eV; at 589 nm the absorption would be 18 per μm and the index 4.24; the film's efficiency would be 6.6%.", "The shift exceeds the unshifted direct gap with the coupling, so the strength of the absorption near the edge is uncertain. With the coupling the unshifted direct gap is under 0.15 eV. In this sum one k-point at so narrow a gap stands for its whole cell of the mesh, or is missed, so the absorption near the edge and the permittivity can be out several times over.", "The remaining notes are on the crystal's structure and ground state.", "In r²SCAN+rVV10, a gap as narrow as this crystal's is often half the real one, or less."], "on_the_method": {"known_error": "Our tests don't cover a spectrum that fails its checks."}}, "run_times": {"this_property": ["r²SCAN single point (26 atoms, 12 k-points): 32 s on 4 vCPUs (AMD EPYC).", "r²SCAN single point (26 atoms, 81 k-points): 24 s on 16 vCPUs (AMD EPYC).", "r²SCAN single point with band energies, 4 runs (26 atoms, 40 k-points): from 21 s (bands at 7 k-points) to 43 s (bands at 71 k-points) on 16 vCPUs (AMD EPYC), summing to 1.8 min.", "HSE06 single point with band energies, 3 runs (26 atoms, 12 k-points): from 50 s (bands at 4 k-points) to 79 s (bands at 7 k-points) on 32 vCPUs (AMD EPYC), summing to 3.1 min.", "r²SCAN+SOC single point with band energies (26 atoms, 20 k-points, with a search for the band edges over many further k-points): 74 s on 16 vCPUs (AMD EPYC).", "r²SCAN+SOC ground state and band symmetries (26 atoms, 24 k-points): 12 min on 16 vCPUs (AMD EPYC).", "r²SCAN+SOC single point with independent-particle optics (26 atoms, 48 k-points, 384-point k-mesh for the optics, 364 empty bands): 63 min on 32 vCPUs (AMD EPYC).", "r²SCAN single point with independent-particle optics, 2 runs (26 atoms, 182 empty bands): 10 min (48 k-points, 384-point k-mesh for the optics) and 25 min (60 k-points) on 16 vCPUs (AMD EPYC).", "Together these used 49 vCPU-hours."]}}